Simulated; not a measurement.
{"formula": "Tl3VBr6", "space_group": "P2_1/c", "property": "relaxed structure and formation energy", "method": {"name": "r²SCAN+U+rVV10 (U = 1 eV on V)", "program": "our DFT code", "known_error": "On oxides and halides with a U in our tests, it missed measured formation enthalpies by 0.03 eV per atom and volumes by 2% on average. Its competing phases and elements may have used any of our builds. Put on one zero, their energies agreed within 0.13 meV per atom in nine of ten, but about one magnetic run in fifty ended in another state."}, "notes": ["A learned potential took the relaxation's first steps, and DFT finished it. No distortion of lower symmetry was looked for, except any that an order of spins or orbitals brings, so the crystal may be unstable against one.", "The values with spin–orbit coupling rest on a further run, with no atom moved and the spins started along c. All the others leave it out. In our tests on six compounds, our DFT code and VASP differed by 0.01 eV per atom on average in the coupling's effect on the formation energy.", "The hull is built from a list of measured and predicted phases of these elements, in the same method. Most of those were relaxed by a learned potential and then loosely by DFT, which in a few left the potential's cell as it was.", "The energies of the metals with a U, and of O₂, F₂ and Cl₂, each have a shift that is fitted to measured formation enthalpies.", "A label such as Tl1 counts that element's sites, in the structure's order.", "The formation energy is relative to hcp Tl, V's fitted energy and solid Br₂.", "Our list of phases has no other structure of this formula, so none was compared.", "In our tests on five chlorides and bromides, the gap in r²SCAN with a U was up to 1.5 eV too narrow.", "r²SCAN+U+rVV10 can choose the wrong magnetic order, or give one to a crystal that really has none."], "caution": "Some of these results are doubtful; see the notes after them.", "values": {"formation_energy_eV_per_atom": -0.978, "energy_above_hull_meV_per_atom": 21, "band_gap_eV": 1.05, "gap_is_direct": false, "least_direct_gap_eV": 1.12, "density_g_per_cm3": 5.98, "volume_Å3_per_atom": 31.75, "magnetic_order": "ferromagnetic", "kind_of_order_is_decided_in_this_method": false, "net_moment_μB_per_formula_unit": 2.0, "formation_energy_with_spin_orbit_eV_per_atom": -0.925, "band_gap_with_spin_orbit_eV": 1.02, "dimensions_of_bonding": 3, "is_polar": false, "nearest_neighbours_Å": {"V–Br": 2.55, "Tl–Br": 3.19}, "neighbours": {"Tl1": "6 Br (2 at 3.19, 2 at 3.25 and 2 at 3.26 Å) [TlBr₆ octahedron, angles 79 to 101°]", "Tl2": "7 Br at 3.22 to 3.50 Å [1 more Br at 3.95 Å]", "V": "6 Br (2 at 2.55 and 4 at 2.56 Å) [VBr₆ octahedron]", "Br1": "1 V at 2.56 Å and 4 Tl at 3.25 to 3.50 Å", "Br2": "1 V at 2.56 Å and 3 Tl (1 at 3.26, 1 at 3.38 and 1 at 3.40 Å)", "Br3": "1 V at 2.55 Å and 3 Tl (1 at 3.19, 1 at 3.22 and 1 at 3.27 Å)"}, "lowest_mixture_of_other_formulas": [{"formula": "Tl3V2Br9", "space_group": "P6_3/mmc", "share_of_atoms": 0.7, "formation_energy_eV_per_atom": -1.018, "structure_is_by_analogy": true}, {"formula": "TlBr", "space_group": "Pm-3m", "share_of_atoms": 0.3, "formation_energy_eV_per_atom": -0.954, "structure_is_from": "the Materials Project"}], "energy_above_that_mixture_meV_per_atom": 21}, "structure": {"cell": {"a": 7.133, "b": 8.359, "c": 12.335, "beta": 120.28}, "sites": [["Tl", "2a", 0, 0, 0], ["Tl", "4e", 0.1956, 0.0929, 0.7486], ["V", "2d", 0.5, 0, 0.5], ["Br", "4e", 0.1589, 0.1509, 0.4616], ["Br", "4e", 0.2944, 0.7334, 0.4338], ["Br", "4e", 0.408, 0.053, 0.2748]], "relaxed_in": "r²SCAN+U+rVV10 (U = 1 eV on V)", "before_relaxation": {"source": "a calculated one from the Alexandria database", "space_group": "P2_1/c", "cell": {"a": 7.532, "b": 8.274, "c": 13.095, "beta": 122.9}, "sites": [["Tl", "2a", 0, 0, 0], ["Tl", "4e", 0.2101, 0.0808, 0.7431], ["V", "2d", 0.5, 0, 0.5], ["Br", "4e", 0.1746, 0.1615, 0.4554], ["Br", "4e", 0.2812, 0.7379, 0.4335], ["Br", "4e", 0.4012, 0.0468, 0.2817]]}}, "notes_on_the_results": {"notes": ["Through its 6 Br, Tl1 shares faces with 2 Tl, edges with 2 Tl, and corners with 4 Tl (Tl–Br–Tl 103 to 119°) and 6 V. Through its 7 Br, Tl2 shares a face with 1 Tl, edges with 4 Tl and 3 V, and corners with 6 Tl and 1 V. Through its 6 Br, V shares edges with 6 Tl, and corners with 8 Tl.", "The magnetic order is undecided, since the lowest states are too close to rank with confidence. The spins lie 7.1 Å or more apart and hardly couple, so they would be paramagnetic at all but the lowest temperatures.", "Occupations of the d shells' natural orbitals, out of 1 for each spin, with U = 1 eV on V: V, majority 0.99 × 2, 0.32, 0.30, 0.15 and minority 0.24, 0.23, 0.08, 0.06 × 2.", "The electrons with a U may settle in several states, and this is the lowest that a search found in this cell.", "The band gap is indirect, from a point near k = (0.2, 0, −0.13) to the zone-boundary point k = (0.5, 0, 0). Both edges of the gap belong to the majority spin. The least direct gap within one spin lies at a point near k = (0.13, 0, −0.13). Here k is in the reciprocal axes of the conventional cell."]}, "run_times": {"relaxation_and_ground_state": ["The learned potential PET-OMat, first guess at the structure, which DFT may not use (20 atoms): 10 s on 4 vCPUs (Intel Xeon).", "Our DFT code, r²SCAN+U+rVV10 single point, 18 runs (spin-polarised): from 9 s (20 atoms, 24 k-points, light settings) to 67 s (40 atoms, 24 k-points, light settings) on 16 vCPUs, summing to 8.7 min.", "Our DFT code, r²SCAN+U+rVV10 single point, 3 runs (20 atoms, light settings): from 25 s (12 k-points, spin-polarised) to 34 s (24 k-points) on 4 vCPUs (Intel Xeon), summing to 90 s.", "Our DFT code, r²SCAN+U+rVV10 search for the lowest filling of the orbitals, 2 runs (20 atoms, 4 k-points, spin-polarised, light settings): 73 s to 6.9 min each on 4 vCPUs (Intel Xeon).", "Our DFT code, r²SCAN+U+rVV10 relaxation, 3 runs (20 atoms, spin-polarised): from 42 s (18 k-points, 7 steps) to 74 s (72 k-points, 2 steps) on 16 vCPUs (Intel Xeon), summing to 2.7 min.", "Our DFT code, r²SCAN+U+rVV10 single point with band energies, 3 runs (20 atoms, spin-polarised): from 19 s (12 k-points, bands at 21 k-points) to 74 s (72 k-points, bands at 72 k-points) on 16 vCPUs (Intel Xeon), summing to 2.3 min.", "Our DFT code, r²SCAN+U+rVV10+SOC single point with band energies (20 atoms, 12 k-points, bands at 21 k-points): 53 s on 16 vCPUs (Intel Xeon).", "Together these used 4.5 vCPU-hours."]}}